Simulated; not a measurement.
{"formula": "Gd(SO4)(OH)", "space_group": "P2_1/c", "property": "phonon spectrum", "method": {"name": "harmonic phonons by finite displacements in r²SCAN", "program": "The DFT code for the forces and phonopy 4.13 for the interpolation, with our own scripts for the force constants and sums", "known_error": "In our tests of r²SCAN on magnetic insulators, mostly with a U, the highest optical frequency at Γ, without any longitudinal shift, was typically 1% from the measured one and at worst 35% (17 crystals), and the entropy, which lacks the spins' part, up to 22% too low (4)."}, "notes": ["The force constants are from frozen waves at 8 distinct wavevectors, on a superlattice that is at least 8 Å across.", "The LO–TO splitting is from Born charges and ε∞ found by perturbation theory with PBEsol, on the crystal as relaxed in PBEsol, so the longitudinal modes and the highest frequency are less sure than the rest.", "The optical frequencies at Γ are without the shift of the longitudinal modes.", "The sums over the modes are given whether or not the crystal survives to each temperature, and leave out anharmonicity, thermal expansion and the spins' part.", "An instability between the calculated wavevectors could be missed, as could a weak one to a uniform strain.", "The Debye temperature is that of a Debye spectrum with the same mean frequency, and can lie far from the usual one, which rests on the sound waves.", "Wavevectors q are in the reciprocal axes of the conventional cell.", "The remaining notes are on the crystal's structure and ground state.", "The gap in r²SCAN is typically 20 to 30% too narrow, by our tests.", "r²SCAN can choose the wrong magnetic order, or give one to a crystal that really has none."], "caution": "Some of these results are doubtful; see the notes after them.", "values": {"has_imaginary_modes": false, "highest_frequency_cm-1": 3681, "optical_frequencies_at_gamma_cm-1": [40, 69, 93, 96, 101, 118, 119, 122, 123, 125, 132, 134, 134, 142, 142, 145, 146, 147, 157, 172, 172, 178, 179, 192, 200, 203, 204, 210, 213, 214, 221, 227, 236, 287, 288, 290, 290, 356, 356, 358, 364, 375, 383, 399, 401, 454, 455, 458, 460, 468, 481, 483, 501, 591, 591, 595, 597, 604, 616, 619, 626, 627, 627, 635, 635, 764, 770, 783, 795, 864, 865, 867, 869, 975, 991, 993, 996, 1064, 1069, 1072, 1074, 1153, 1156, 1157, 1179, 1191, 1192, 1219, 1262, 3672, 3672, 3672, 3679], "highest_longitudinal_frequency_at_gamma_cm-1": 3681, "frequencies_at_zone_boundary_cm-1": {"q = (0, 1/2, 0)": [27, 27, 44, 44, 75, 75, 98, 98, 109, 109, 122, 122, 130, 130, 138, 138, 141, 141, 143, 143, 151, 151, 176, 176, 183, 183, 194, 194, 205, 205, 211, 211, 225, 225, 252, 252, 288, 288, 291, 291, 356, 356, 366, 366, 384, 384, 400, 400, 455, 455, 460, 460, 472, 472, 495, 495, 591, 591, 597, 597, 615, 615, 622, 622, 628, 628, 636, 636, 767, 767, 793, 793, 865, 865, 868, 868, 990, 990, 995, 995, 1069, 1069, 1073, 1073, 1157, 1157, 1182, 1182, 1200, 1200, 1262, 1262, 3672, 3672, 3679, 3679], "q = (0, 1/2, 1/2)": [61, 61, 68, 68, 77, 77, 98, 98, 111, 111, 121, 121, 136, 136, 138, 138, 147, 147, 154, 154, 158, 158, 169, 169, 172, 172, 192, 192, 201, 201, 217, 217, 227, 227, 238, 238, 288, 288, 294, 294, 355, 355, 359, 359, 384, 384, 396, 396, 455, 455, 458, 458, 474, 474, 492, 492, 592, 592, 594, 594, 605, 605, 619, 619, 638, 638, 644, 644, 786, 786, 788, 788, 865, 865, 867, 867, 984, 984, 994, 994, 1069, 1069, 1079, 1079, 1151, 1151, 1158, 1158, 1218, 1218, 1255, 1255, 3672, 3672, 3674, 3674], "q = (0, 0, 1/2)": [62, 62, 71, 71, 78, 78, 98, 98, 109, 109, 118, 118, 133, 133, 134, 134, 147, 147, 157, 157, 160, 160, 169, 169, 182, 182, 196, 196, 198, 198, 210, 210, 217, 217, 246, 246, 287, 287, 294, 294, 354, 354, 361, 361, 383, 383, 396, 396, 455, 455, 458, 458, 475, 475, 492, 492, 592, 592, 595, 595, 604, 604, 622, 622, 636, 636, 645, 645, 784, 784, 790, 790, 864, 864, 867, 867, 983, 983, 995, 995, 1069, 1069, 1080, 1080, 1150, 1150, 1158, 1158, 1217, 1217, 1255, 1255, 3672, 3672, 3675, 3675], "q = (1/2, 0, 0)": [71, 76, 83, 92, 95, 95, 102, 109, 116, 120, 121, 122, 127, 128, 134, 139, 141, 149, 152, 157, 157, 164, 169, 171, 173, 191, 196, 196, 196, 207, 211, 213, 223, 224, 237, 240, 281, 284, 290, 303, 352, 352, 357, 362, 397, 399, 400, 409, 432, 433, 437, 444, 468, 475, 480, 483, 599, 600, 604, 606, 612, 616, 625, 626, 632, 633, 634, 634, 765, 768, 769, 774, 869, 871, 884, 889, 979, 988, 1005, 1009, 1079, 1079, 1090, 1106, 1145, 1145, 1160, 1170, 1196, 1197, 1228, 1244, 3671, 3671, 3672, 3672], "q = (1/2, 1/2, 1/2)": [72, 72, 82, 82, 90, 90, 100, 100, 125, 125, 125, 125, 137, 137, 143, 143, 147, 147, 155, 155, 158, 158, 166, 166, 182, 182, 194, 194, 203, 203, 213, 213, 214, 214, 236, 236, 289, 289, 300, 300, 351, 351, 355, 355, 398, 398, 408, 408, 433, 433, 434, 434, 473, 473, 483, 483, 602, 602, 603, 603, 617, 617, 626, 626, 631, 631, 631, 631, 768, 768, 770, 770, 877, 877, 880, 880, 983, 983, 1007, 1007, 1079, 1079, 1099, 1099, 1161, 1161, 1168, 1168, 1204, 1204, 1213, 1213, 3671, 3671, 3672, 3672], "q = (1/2, 0, 1/2)": [72, 72, 81, 81, 89, 89, 104, 104, 120, 120, 133, 133, 137, 137, 138, 138, 145, 145, 153, 153, 157, 157, 171, 171, 182, 182, 193, 193, 201, 201, 214, 214, 215, 215, 237, 237, 288, 288, 300, 300, 351, 351, 355, 355, 398, 398, 410, 410, 432, 432, 435, 435, 473, 473, 483, 483, 599, 599, 606, 606, 617, 617, 626, 626, 630, 630, 631, 631, 767, 767, 770, 770, 876, 876, 881, 881, 983, 983, 1007, 1007, 1078, 1078, 1101, 1101, 1158, 1158, 1170, 1170, 1203, 1203, 1214, 1214, 3671, 3671, 3672, 3672], "q = (1/2, 1/2, 0)": [74, 74, 88, 88, 94, 94, 105, 105, 117, 117, 122, 122, 130, 130, 135, 135, 142, 142, 158, 158, 161, 161, 169, 169, 184, 184, 192, 192, 199, 199, 216, 216, 223, 223, 238, 238, 282, 282, 298, 298, 352, 352, 360, 360, 398, 398, 404, 404, 432, 432, 441, 441, 471, 471, 482, 482, 600, 600, 604, 604, 614, 614, 626, 626, 632, 632, 634, 634, 766, 766, 772, 772, 870, 870, 886, 886, 983, 983, 1007, 1007, 1079, 1079, 1098, 1098, 1144, 1144, 1166, 1166, 1195, 1195, 1236, 1236, 3671, 3671, 3672, 3672]}, "dispersion_cm-1": {"(ζ, 0, 0)": {"ζ = 0": [0, 0, 0, 40, 69, 93, 96, 101, 118, 119, 122, 125, 125, 132, 134, 138, 142, "…", 1262, 3672, 3672, 3672, 3679], "ζ = 1/4*": [52, 54, 60, 87, 92, 94, 100, 102, 108, 115, 120, 124, 125, 129, 133, "…", 1239, 3671, 3671, 3672, 3675], "ζ = 1/2": [71, 76, 83, 92, 95, 95, 102, 109, 116, 120, 121, 122, 127, 128, 134, "…", 1244, 3671, 3671, 3672, 3672]}, "(0, ζ, 0)": {"ζ = 0": [0, 0, 0, 40, 69, 93, 96, 101, 119, 119, 122, 123, 125, 132, 134, 134, 142, "…", 1262, 3672, 3672, 3679, 3681], "ζ = 1/4*": [14, 23, 37, 39, 61, 95, 100, 100, 106, 119, 120, 125, 125, 133, 136, 136, "…", 1262, 3672, 3672, 3679, 3680], "ζ = 1/2": [27, 27, 44, 44, 75, 75, 98, 98, 109, 109, 122, 122, 130, 130, 138, 138, 141, 141, 143, 143, 151, 151, 176, 176, 183, 183, 194, 194, 205, 205, "…", 1182, 1182, 1200, 1200, 1262, 1262, 3672, 3672, 3679, 3679]}, "(0, 0, ζ)": {"ζ = 0": [0, 0, 0, 40, 69, 93, 96, 101, 118, 119, 122, 124, 125, 132, 134, 135, 142, "…", 1250, 1262, 3672, 3672, 3672, 3679], "ζ = 1/4*": [35, 44, 52, 57, 67, 91, 97, 100, 104, 109, 126, 127, 127, 132, 138, "…", 1257, 3672, 3672, 3673, 3678], "ζ = 1/2": [62, 62, 71, 71, 78, 78, 98, 98, 109, 109, 118, 118, 133, 133, 134, 134, 147, 147, 157, 157, 160, 160, 169, 169, 182, 182, 196, 196, 198, 198, "…", 1158, 1158, 1217, 1217, 1255, 1255, 3672, 3672, 3675, 3675]}}, "density_of_states": {"bin_width_cm-1": 200, "percent_of_modes": [30, 19, 12, 14, 7, 11, 3, 0, 0, 0, 0, 0, 0, 0, 0, 0, 0, 0, 4]}, "mean_frequency_cm-1": 623, "mean_frequency_by_element_cm-1": {"Gd": 127, "H": 1688, "S": 698, "O": 494}, "debye_temperature_of_the_mean_frequency_K": 1195, "widest_gap_cm-1": 2408, "branch_groups": [{"branches": 36, "range_cm-1": [0, 264], "kinetic_energy_percent": {"O": 57, "Gd": 32, "S": 10}}, {"branches": 4, "range_cm-1": [281, 329], "kinetic_energy_percent": {"O": 90}}, {"branches": 8, "range_cm-1": [349, 412], "kinetic_energy_percent": {"O": 90}}, {"branches": 4, "range_cm-1": [430, 460], "kinetic_energy_percent": {"O": 99}}, {"branches": 4, "range_cm-1": [468, 501], "kinetic_energy_percent": {"O": 98}}, {"branches": 12, "range_cm-1": [591, 646], "kinetic_energy_percent": {"O": 74, "S": 24}}, {"branches": 4, "range_cm-1": [763, 795], "kinetic_energy_percent": {"H": 87, "O": 12}}, {"branches": 4, "range_cm-1": [864, 889], "kinetic_energy_percent": {"H": 90}}, {"branches": 4, "range_cm-1": [975, 1012], "kinetic_energy_percent": {"O": 81, "S": 17}}, {"branches": 4, "range_cm-1": [1064, 1116], "kinetic_energy_percent": {"O": 72, "S": 27}}, {"branches": 8, "range_cm-1": [1144, 1262], "kinetic_energy_percent": {"O": 57, "S": 42}}, {"branches": 4, "range_cm-1": [3670, 3681], "kinetic_energy_percent": {"H": 94}}], "zero_point_energy_meV_per_atom": 115.8, "vibrational_free_energy_meV_per_atom": {"50 K": 116, "100 K": 114, "200 K": 106, "298 K": 91, "600 K": 17, "1000 K": -131}, "vibrational_entropy_J_per_K_mol_atoms": {"50 K": 1.4, "100 K": 4.8, "200 K": 11.4, "298 K": 17.0, "600 K": 29.7, "1000 K": 40.8}, "isochoric_heat_capacity_J_per_K_mol_atoms": {"50 K": 2.9, "100 K": 7.1, "200 K": 12.3, "298 K": 15.6, "600 K": 20.6, "1000 K": 22.7}, "isochoric_specific_heat_at_298_K_J_per_g_K": 0.461, "mean_on_site_force_constant_N_per_m": {"Gd": 198, "H": 277, "S": 1257, "O": 374}, "rms_displacement_along_one_axis_at_298_K_Å": null, "rms_displacement_along_one_axis_at_0_K_Å": null, "rms_displacement_by_axis_at_298_K_Å": null}, "structure": {"cell": {"a": 4.413, "b": 12.254, "c": 6.953, "beta": 111.02}, "sites": [["Gd", "4e", 0.1639, 0.0618, 0.3014], ["H", "4e", 0.2128, 0.6541, -0.0206], ["S", "4e", 0.4119, 0.1475, 0.8917], ["O", "4e", 0.1982, 0.0687, 0.9511], ["O", "4e", 0.2353, 0.2503, 0.8268], ["O", "4e", 0.235, 0.5826, 0.0432], ["O", "4e", 0.2917, 0.6661, 0.431], ["O", "4e", 0.4808, 0.0991, 0.7176]], "relaxed_in": "r²SCAN", "starting_structure": "a measured one from the Crystallography Open Database"}, "ground_state": {"method": "r²SCAN", "program": "dft", "energy_above_hull_meV_per_atom": 0, "magnetic_order": "antiferromagnetic", "kind_of_order_is_decided_in_this_method": false}, "notes_on_the_results": {"notes": ["No mode is imaginary at the wavevectors that were calculated. Between them the interpolation dips to 8i cm⁻¹ in a few modes, which is probably its own error.", "The zone's boundary is listed only where a wave doubles the cell. The softest mode there has 60% of its kinetic energy on Gd, 28% on O and 11% on S, and moves the atoms mostly along c.", "The displacements are unsettled and may be far off, and the sums at 50 to 200 K are less sure than the rest, since they rest on the longest waves, which the interpolation makes too soft.", "The forces are those of its calculated antiferromagnetic order at 0 K.", "The dispersion's lines are in the reciprocal axes of the conventional cell, and run from Γ up to the wave that doubles the primitive cell. A point with * is interpolated, which is least sure for the lowest branches, and can make a real mode imaginary. At ζ = 0 the longitudinal modes have their shift for that direction. On a superlattice under 10 Å across, a low mode with * can be off by half or more, as one was in our test of HfVGe. Here the interpolation may well make the lowest modes too soft. Only the lowest and the highest modes are listed, and … stands for the rest.", "The remaining notes are on the crystal's structure and ground state.", "The magnetic order is undecided, since the lowest states are too close to rank with confidence."]}, "run_times": {"this_property": ["r²SCAN single point, 218 runs (spin-polarised): from 26 s (32 atoms, 48 k-points) to 95 s (64 atoms, 24 k-points) on 16 vCPUs, summing to 3.1 h.", "PBEsol single point (32 atoms, 30 k-points, spin-polarised): 43 s on 4 vCPUs (AMD EPYC).", "PBEsol single point (32 atoms, 108 k-points, spin-polarised): 40 s on 16 vCPUs (AMD EPYC).", "PBEsol relaxation (32 atoms, 30 k-points, spin-polarised, 7 steps): 33 s on 16 vCPUs (AMD EPYC).", "PBEsol single point with band energies, 2 runs (32 atoms, 108 k-points, spin-polarised): 41 s (bands at 32 k-points) and 58 s (bands at 84 k-points) on 16 vCPUs (AMD EPYC).", "PBEsol DFPT permittivity and Born charges with their ground state (32 atoms, 30 k-points, further k-points of its own for the field's response, spin-polarised): 86 s on 16 vCPUs (AMD EPYC).", "phonopy, phonon spectrum and thermal properties from given force constants (32 atoms): 30 s on 4 vCPUs (Intel Xeon).", "phonopy, phonon density of states from given force constants (32 atoms): 7 s on 4 vCPUs (Intel Xeon).", "phonopy, phonon dispersion from given force constants (32 atoms): 2 s on 4 vCPUs (Intel Xeon).", "Together these used 50 vCPU-hours."]}}